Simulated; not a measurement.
{"material": "amorphous Ho₂Mg₂O₅ on monolayer MoSe₂", "family": "amorphous insulators on monolayer channels", "design": {"channel": "MoSe2", "host": "Mg", "guest": "Ho", "share": 0.5, "nitrogen": 0}, "what": "one periodic stack of amorphous Ho₂Mg₂O₅ and monolayer MoSe₂, with two interfaces", "formula": "Ho30Mg30Mo12H8O79Se24", "method": "A stack is periodic, with one perfect trigonal prismatic sheet of 12 formula units between the two faces of a film of the insulator. The film was melted and quenched alone by the learned potential PET-MAD, with every mass set to 25 u, and four hydrogens on each face, which extra anions balance (two H₂O in an oxide). Restraints kept it within 21 Å, the anions apart, and each hydrogen on an anion near its face. That potential, with D3's dispersion, laid the sheet on the film and set the stack's height. Then r²SCAN+rVV10 relaxed its atoms for up to about eight steps at Γ, and r²SCAN at one other k-point lined up the sheet and the film's middle by the potentials at their atoms. The insulator's edges are medians over 6 cells of the glass alone, which PET-MAD quenched and r²SCAN relaxed. They are from PBE0 with 1/ε∞ of exact exchange, in one snapshot of PET-MAD's zero-point and 300 K vibrations. The sheet is cut from the 2H crystal, as r²SCAN+rVV10 relaxes that. Its edges are the free sheet's in HSE06, each moved as spin–orbit coupling moves r²SCAN's. The code is our DFT code, but for the crystal, the spin–orbit shifts and the glass's ε∞, which are VASP's.", "check_against_measurements": {"summary": "This method failed its check, against 20 barriers for holes by photoemission on MoS₂ and WS₂ of one or more layers. A change of insulator was 1.31 eV off (root mean square), where 0.5 was allowed and predicting no change gives 1.28. The values were 1.0 eV off, and the worst, one each of TiO₂ and ZnO, 2.5 eV. Three changes of channel on silica were 0.95 eV off, against 0.57. Six conduction edges by internal photoemission were from 0.4 eV too low to 1.4 eV too high. These figures are from before hydrogen was tethered to the anions in the melt. The channel's gap, which the barrier for electrons subtracts, is unchecked, as are the density, the permittivity and the bonds.", "properties": {}}, "known_limit": "Where our DFT code holds a lanthanide's 4f shell in the core, it uses pslibrary's PAW files with an added f projector. That projector was set by agreement with VASP, so a repeat in VASP isn't wholly independent.", "caveats": ["The barriers rest on the dipoles of the film's faces, which the potential and the assumed amount of hydrogen set, and the standard errors leave that out. The potential feels no long-range field, and nothing keeps a film unpolarised. So a stack's barriers are for the film's middle, between faces whose own can differ by 2 eV. An insulator that is grown on a sheet may meet it quite differently, and its screening of the sheet's gap isn't included.", "A stack has a gap if r²SCAN gives it over 0.3 eV at its one k-point. The others are averaged in, and the mean is unsound if they are the majority.", "The learned potential treated Ho as Y. DFT has Ho with its 4f shell in the core, so the edges leave out any 4f levels.", "By our own rule, a cell is partly crystallised if its cations' strongest Bragg peak is over half a perfect crystal's. Glassy ones have 0.15 to 0.4 of it, and some lie between.", "The hybrid's gaps of these glasses can miss those of real films by about 2 eV either way. Silica's is 9.9 eV against a measured 8.9 (Afanas'ev and Stesmans, 2000).", "The quick quench leaves defects in some films, such as molecules of water, or silicon with under four anions."], "this_stack": {"electron_barrier_ev": 3.056, "hole_barrier_ev": 0.878, "r2scan_gap_at_one_k_point_ev": 1.431}, "mean_of_all_stacks": {"electron_barrier_ev": 3.032, "hole_barrier_ev": 0.902, "percent_with_a_gap": 100.0}, "partly_crystallised": false, "strongest_bragg_peak_of_the_cations": 0.353, "closest_pair_across_without_hydrogen": {"atoms": "Se–O", "angstrom": 2.96}, "hydrogens_on_no_anion": 0, "oxygens_with_two_or_more_hydrogens": 0, "quench_ps": 15.3, "structure_from_learned_potential": {"lattice_angstrom": [[11.46, 0.0, 0.0], [-5.73, 9.924, 0.0], [0.0, 0.0, 26.259]], "sites_fractional": [["Mo", 0.1513, 0.6448, 0.0641], ["Se", 0.8183, 0.3095, 1.0], ["Se", 0.8192, 0.3117, 0.1265], ["Mo", 0.318, 0.9771, 0.0652], ["Se", 0.9863, 0.6466, 0.0006], ["Se", 0.9842, 0.6421, 0.1274], ["Mo", 0.1491, 0.1426, 0.0644], ["Se", 0.8176, 0.811, 0.0018], ["Se", 0.8159, 0.8102, 0.1282], ["Mo", 0.3171, 0.478, 0.0638], ["Se", 0.984, 0.1427, 0.0011], ["Se", 0.9843, 0.1453, 0.1274], ["Mo", 0.4848, 0.8132, 0.0642], ["Se", 0.1515, 0.4784, 0.0007], ["Se", 0.1512, 0.4775, 0.1269], ["Mo", 0.4853, 0.3102, 0.0638], ["Se", 0.1481, 0.9736, 0.0035], ["Se", 0.1503, 0.9774, 0.1281], ["Mo", 0.652, 0.6449, 0.0642], ["Se", 0.3172, 0.3101, 0.0014], ["Se", 0.3164, 0.3099, 0.126], ["Mo", 0.8176, 0.9776, 0.0648], ["Se", 0.4846, 0.6453, 0.0015], ["Se", 0.484, 0.646, 0.1262], ["Mo", 0.652, 0.1449, 0.064], ["Se", 0.3181, 0.8124, 0.0011], ["Se", 0.3171, 0.8099, 0.1279], ["Mo", 0.8213, 0.4777, 0.0626], ["Se", 0.4835, 0.1428, 0.0012], ["Se", 0.4857, 0.1453, 0.1278], ["Mo", 0.9823, 0.8087, 0.0655], ["Se", 0.6514, 0.478, 0.0006], ["Se", 0.6571, 0.4775, 0.1247], ["Mo", 0.9847, 0.3109, 0.0636], ["Se", 0.6523, 0.9782, 0.0012], ["Se", 0.6511, 0.9791, 0.1276], ["O", 0.2105, 0.5649, 0.6967], ["Ho", 0.2133, 0.6955, 0.2953], ["Ho", 0.6442, 0.2536, 0.5492], ["O", 0.3658, 0.6081, 0.3085], ["O", 0.8819, 0.3191, 0.6705], ["O", 0.569, 0.3849, 0.5141], ["O", 0.5612, 0.3035, 0.6215], ["Mg", 0.0908, 0.1377, 0.313], ["Ho", 0.4037, 0.2839, 0.3483], ["Ho", 0.7357, 0.4885, 0.4497], ["Mg", 0.7822, 0.5536, 0.6027], ["O", 0.1403, 0.6075, 0.5866], ["Mg", 0.9912, 0.9259, 0.5882], ["O", 0.4586, 0.7869, 0.7434], ["O", 0.079, 0.7729, 0.7279], ["O", 0.7345, 0.6291, 0.3856], ["Mg", 0.3256, 0.1958, 0.775], ["Ho", 0.4544, 0.777, 0.8294], ["Mg", 0.8265, 0.4331, 0.7074], ["O", 0.3703, 0.4377, 0.4043], ["O", 0.4521, 0.0446, 0.5543], ["O", 0.1346, 0.4782, 0.4251], ["O", 0.4305, 0.0044, 0.4387], ["O", 0.4021, 0.4275, 0.6658], ["Ho", 0.5186, 0.8618, 0.4465], ["Ho", 0.4033, 0.562, 0.7271], ["O", 0.2931, 0.7615, 0.3733], ["O", 0.1889, 0.0181, 0.7974], ["Ho", 0.9246, 0.3074, 0.442], ["Mg", 0.3319, 0.0326, 0.4966], ["O", 0.6398, 0.5974, 0.5926], ["Mg", 0.7527, 0.7777, 0.8463], ["O", 0.9499, 0.7247, 0.5736], ["O", 0.0127, 0.1972, 0.3753], ["Mg", 0.6408, 0.4572, 0.2567], ["O", 0.6862, 0.3119, 0.2649], ["Mg", 0.8722, 0.9907, 0.6584], ["Ho", 0.8812, 0.4433, 0.3085], ["O", 0.1727, 0.3755, 0.6061], ["Mg", 0.8068, 0.0354, 0.3757], ["Ho", 0.0802, 0.7384, 0.6434], ["O", 0.0786, 0.4733, 0.2925], ["O", 0.119, 0.9473, 0.6435], ["O", 0.4129, 0.8743, 0.2757], ["O", 0.4622, 0.1266, 0.3363], ["O", 0.5428, 0.3239, 0.4123], ["O", 0.6434, 0.0169, 0.3406], ["Ho", 0.0772, 0.0666, 0.4231], ["O", 0.2459, 0.3111, 0.2972], ["Ho", 0.8416, 0.7215, 0.7315], ["O", 0.946, 0.9469, 0.7214], ["O", 0.7862, 0.8708, 0.5984], ["O", 0.7483, 0.6348, 0.8026], ["Mg", 0.2611, 0.5632, 0.6256], ["Mg", 0.3031, 0.5226, 0.4641], ["O", 0.8779, 0.9155, 0.3959], ["O", 0.9748, 0.4861, 0.7622], ["Mg", 0.1324, 0.965, 0.7234], ["Ho", 0.9624, 0.3327, 0.5923], ["Ho", 0.5946, 0.1292, 0.7675], ["O", 0.5305, 0.061, 0.6857], ["O", 0.4713, 0.1939, 0.8118], ["Ho", 0.2826, 0.9508, 0.3715], ["O", 0.2606, 0.1525, 0.474], ["O", 0.8549, 0.5933, 0.6718], ["O", 0.447, 0.7256, 0.6251], ["O", 0.7321, 0.9009, 0.8028], ["O", 0.2994, 0.8554, 0.6377], ["Ho", 0.9076, 0.0948, 0.7747], ["O", 0.8471, 0.4367, 0.571], ["Mg", 0.0936, 0.0495, 0.8563], ["O", 0.8176, 0.3273, 0.3755], ["Mg", 0.7151, 0.1379, 0.6574], ["O", 0.1428, 0.8534, 0.2974], ["Mg", 0.0419, 0.3944, 0.714], ["Ho", 0.3323, 0.9921, 0.8484], ["O", 0.3973, 0.3915, 0.7803], ["O", 0.8295, 0.6117, 0.2718], ["Mg", 0.0025, 0.5902, 0.5402], ["O", 0.0882, 0.8683, 0.4129], ["O", 0.9711, 0.5915, 0.4677], ["O", 0.5311, 0.4692, 0.3102], ["O", 0.0689, 0.1926, 0.8318], ["O", 0.9922, 0.9898, 0.5129], ["O", 0.2609, 0.7786, 0.8355], ["O", 0.5686, 0.6945, 0.8758], ["O", 0.0102, 0.6316, 0.3509], ["Ho", 0.3349, 0.8025, 0.5578], ["O", 0.7498, 0.3978, 0.8612], ["Mg", 0.6538, 0.8577, 0.7375], ["Mg", 0.4428, 0.8581, 0.6759], ["O", 0.3632, 0.7052, 0.4907], ["O", 0.286, 0.5562, 0.798], ["Ho", 0.6168, 0.1755, 0.4043], ["O", 0.5698, 0.7574, 0.3899], ["Ho", 0.459, 0.4092, 0.5794], ["Ho", 0.8125, 0.0323, 0.5296], ["Mg", 0.4172, 0.3397, 0.4636], ["Ho", 0.0019, 0.7995, 0.488], ["O", 0.6622, 0.838, 0.4964], ["O", 0.7507, 0.0192, 0.6986], ["Ho", 0.5676, 0.0859, 0.2788], ["Mg", 0.7135, 0.7331, 0.541], ["O", 0.7546, 0.146, 0.5834], ["O", 0.8036, 0.2092, 0.7851], ["O", 0.1963, 0.8504, 0.5204], ["Mg", 0.5066, 0.3373, 0.6892], ["Mg", 0.394, 0.4802, 0.2677], ["Mg", 0.7279, 0.771, 0.4321], ["Ho", 0.5971, 0.4246, 0.811], ["O", 0.005, 0.1138, 0.6094], ["Mg", 0.2071, 0.3586, 0.801], ["O", 0.7799, 0.681, 0.4848], ["O", 0.9315, 0.8833, 0.8775], ["Mg", 0.6156, 0.7224, 0.6336], ["O", 0.7482, 0.0761, 0.4432], ["Mg", 0.543, 0.581, 0.367], ["O", 0.5103, 0.4797, 0.2152], ["O", 0.6496, 0.3616, 0.7399], ["O", 0.2037, 0.0979, 0.3581], ["O", 0.9514, 0.9592, 0.2905], ["Ho", 0.192, 0.4258, 0.3506], ["Ho", 0.1897, 0.2332, 0.6605], ["Mg", 0.1119, 0.6393, 0.4135], ["Ho", 0.1735, 0.6664, 0.7658], ["Ho", 0.9253, 0.7703, 0.3451], ["Mg", 0.485, 0.804, 0.3314], ["O", 0.7394, 0.2991, 0.4735], ["Ho", 0.1552, 0.2167, 0.5382], ["O", 0.3317, 0.4107, 0.5133], ["O", 0.5154, 0.9864, 0.8297], ["O", 0.2882, 0.1962, 0.5916], ["Ho", 0.3655, 0.0718, 0.6302], ["Mg", 0.8719, 0.376, 0.8175], ["O", 0.1065, 0.2748, 0.7322], ["O", 0.2492, 0.0873, 0.8989], ["O", 0.984, 0.2487, 0.5143], ["O", 0.639, 0.6982, 0.706], ["O", 0.3205, 0.1593, 0.7027], ["H", 0.8805, 0.6563, 0.2417], ["H", 0.1637, 0.9239, 0.2732], ["H", 0.4912, 0.4668, 0.1797], ["H", 0.9125, 0.9404, 0.2571], ["H", 0.2721, 0.1383, 0.9299], ["H", 0.5429, 0.659, 0.9098], ["H", 0.9538, 0.8347, 0.9018], ["H", 0.7198, 0.3441, 0.8916]]}, "structure_after_r2scan": {"lattice_angstrom": [[11.46, 0.0, 0.0], [-5.73, 9.924, 0.0], [0.0, 0.0, 26.259]], "sites_fractional": [["Mo", 0.1284, 0.5894, 0.0603], ["Se", 0.7957, 0.2551, 0.9964], ["Se", 0.7954, 0.2556, 0.1234], ["Mo", 0.2941, 0.9224, 0.0607], ["Se", 0.9623, 0.59, 0.9968], ["Se", 0.9612, 0.5875, 0.1239], ["Mo", 0.1268, 0.0873, 0.0606], ["Se", 0.7942, 0.7548, 0.9974], ["Se", 0.7933, 0.7553, 0.1242], ["Mo", 0.2948, 0.4245, 0.061], ["Se", 0.9618, 0.0882, 0.9967], ["Se", 0.9608, 0.0886, 0.1237], ["Mo", 0.4617, 0.7574, 0.0599], ["Se", 0.1286, 0.423, 0.9971], ["Se", 0.1275, 0.4227, 0.124], ["Mo", 0.4629, 0.2561, 0.0606], ["Se", 0.1256, 0.9199, 0.9978], ["Se", 0.1274, 0.9215, 0.1244], ["Mo", 0.6277, 0.5886, 0.0606], ["Se", 0.2949, 0.2577, 0.9989], ["Se", 0.2941, 0.2553, 0.1233], ["Mo", 0.7947, 0.9224, 0.0602], ["Se", 0.4612, 0.5893, 0.9974], ["Se", 0.4621, 0.5924, 0.1235], ["Mo", 0.6286, 0.0893, 0.0601], ["Se", 0.2944, 0.7567, 0.9968], ["Se", 0.295, 0.7559, 0.1238], ["Mo", 0.7961, 0.4219, 0.0596], ["Se", 0.4611, 0.0888, 0.9971], ["Se", 0.4622, 0.0891, 0.1239], ["Mo", 0.9604, 0.7545, 0.0612], ["Se", 0.6284, 0.4224, 0.9968], ["Se", 0.632, 0.4229, 0.1229], ["Mo", 0.9621, 0.2554, 0.0602], ["Se", 0.6289, 0.9233, 0.9965], ["Se", 0.6283, 0.9231, 0.1235], ["O", 0.2185, 0.5824, 0.6973], ["Ho", 0.2155, 0.7065, 0.2997], ["Ho", 0.6511, 0.2706, 0.5509], ["O", 0.3651, 0.6192, 0.3088], ["O", 0.8887, 0.3368, 0.6707], ["O", 0.576, 0.4011, 0.5156], ["O", 0.5652, 0.317, 0.6217], ["Mg", 0.0959, 0.1471, 0.3153], ["Ho", 0.4074, 0.2984, 0.3516], ["Ho", 0.7407, 0.5061, 0.4534], ["Mg", 0.7915, 0.575, 0.6035], ["O", 0.1499, 0.6289, 0.5873], ["Mg", 0.9988, 0.9439, 0.5888], ["O", 0.4661, 0.801, 0.7446], ["O", 0.0879, 0.7904, 0.7274], ["O", 0.7431, 0.6435, 0.3882], ["Mg", 0.3307, 0.212, 0.7748], ["Ho", 0.4487, 0.7851, 0.8285], ["Mg", 0.8343, 0.4531, 0.7069], ["O", 0.3737, 0.4488, 0.4046], ["O", 0.4582, 0.0631, 0.5555], ["O", 0.1397, 0.4923, 0.4263], ["O", 0.437, 0.0197, 0.4402], ["O", 0.4074, 0.4433, 0.666], ["Ho", 0.5287, 0.8802, 0.4478], ["Ho", 0.41, 0.5789, 0.7265], ["O", 0.2968, 0.7747, 0.3757], ["O", 0.1955, 0.0315, 0.7964], ["Ho", 0.9296, 0.3247, 0.4444], ["Mg", 0.3382, 0.0492, 0.4977], ["O", 0.6451, 0.6131, 0.5936], ["Mg", 0.7604, 0.7894, 0.8466], ["O", 0.9586, 0.7428, 0.5745], ["O", 0.022, 0.2116, 0.3773], ["Mg", 0.6426, 0.4622, 0.2591], ["O", 0.6917, 0.3206, 0.2668], ["Mg", 0.8774, 0.0095, 0.6582], ["Ho", 0.8859, 0.4564, 0.3116], ["O", 0.1759, 0.3914, 0.6077], ["Mg", 0.8154, 0.0563, 0.3795], ["Ho", 0.0899, 0.7592, 0.6433], ["O", 0.0805, 0.4845, 0.2953], ["O", 0.131, 0.966, 0.6424], ["O", 0.4164, 0.8899, 0.2797], ["O", 0.4679, 0.1432, 0.3401], ["O", 0.5511, 0.3431, 0.414], ["O", 0.6412, 0.0251, 0.3481], ["Ho", 0.0833, 0.0803, 0.4248], ["O", 0.2497, 0.3217, 0.299], ["Ho", 0.8509, 0.7434, 0.7327], ["O", 0.957, 0.9674, 0.7195], ["O", 0.7922, 0.8876, 0.5991], ["O", 0.7603, 0.6474, 0.8034], ["Mg", 0.2681, 0.5803, 0.6258], ["Mg", 0.3104, 0.541, 0.4652], ["O", 0.8841, 0.9312, 0.3962], ["O", 0.9818, 0.5014, 0.7622], ["Mg", 0.1413, 0.983, 0.7218], ["Ho", 0.9673, 0.3478, 0.5924], ["Ho", 0.6033, 0.1471, 0.7673], ["O", 0.5365, 0.0782, 0.6873], ["O", 0.4766, 0.2086, 0.812], ["Ho", 0.2896, 0.9652, 0.3742], ["O", 0.2659, 0.1685, 0.4754], ["O", 0.8627, 0.6152, 0.6732], ["O", 0.4549, 0.7404, 0.6279], ["O", 0.7595, 0.9189, 0.8016], ["O", 0.3083, 0.8734, 0.6381], ["Ho", 0.9197, 0.1132, 0.7736], ["O", 0.8532, 0.4532, 0.5724], ["Mg", 0.0972, 0.0561, 0.8556], ["O", 0.8228, 0.329, 0.3749], ["Mg", 0.7208, 0.1548, 0.6581], ["O", 0.1479, 0.864, 0.3008], ["Mg", 0.0502, 0.4107, 0.7132], ["Ho", 0.3363, 0.004, 0.8447], ["O", 0.4066, 0.4095, 0.7802], ["O", 0.8298, 0.6214, 0.2745], ["Mg", 0.0092, 0.6072, 0.5417], ["O", 0.0928, 0.8825, 0.4143], ["O", 0.9746, 0.6068, 0.4692], ["O", 0.5358, 0.4831, 0.3114], ["O", 0.0818, 0.2059, 0.8322], ["O", 0.9994, 0.0068, 0.5132], ["O", 0.2616, 0.7906, 0.8346], ["O", 0.5738, 0.7166, 0.8743], ["O", 0.0143, 0.6433, 0.3531], ["Ho", 0.3411, 0.8211, 0.5583], ["O", 0.7449, 0.3997, 0.8591], ["Mg", 0.6623, 0.875, 0.7397], ["Mg", 0.4506, 0.875, 0.6769], ["O", 0.3725, 0.7249, 0.4918], ["O", 0.2916, 0.5723, 0.798], ["Ho", 0.6228, 0.1938, 0.4082], ["O", 0.571, 0.7661, 0.393], ["Ho", 0.4657, 0.4249, 0.5801], ["Ho", 0.8217, 0.0509, 0.5302], ["Mg", 0.4228, 0.3552, 0.4652], ["Ho", 0.0073, 0.8153, 0.4896], ["O", 0.6707, 0.858, 0.4971], ["O", 0.7583, 0.038, 0.7004], ["Ho", 0.5734, 0.0979, 0.2865], ["Mg", 0.7157, 0.7502, 0.5421], ["O", 0.7611, 0.1625, 0.5841], ["O", 0.8106, 0.221, 0.7873], ["O", 0.2024, 0.8659, 0.5208], ["Mg", 0.5117, 0.3525, 0.6889], ["Mg", 0.3973, 0.4896, 0.2696], ["Mg", 0.7353, 0.7874, 0.4335], ["Ho", 0.6051, 0.4391, 0.8084], ["O", 0.0117, 0.1309, 0.6092], ["Mg", 0.2149, 0.3751, 0.8007], ["O", 0.7864, 0.6983, 0.4873], ["O", 0.9384, 0.8895, 0.8802], ["Mg", 0.624, 0.738, 0.6358], ["O", 0.7594, 0.0967, 0.4469], ["Mg", 0.5516, 0.593, 0.3697], ["O", 0.4971, 0.4584, 0.2138], ["O", 0.6559, 0.3741, 0.7393], ["O", 0.2107, 0.1109, 0.3606], ["O", 0.9598, 0.968, 0.2912], ["Ho", 0.1934, 0.4351, 0.3523], ["Ho", 0.1962, 0.2501, 0.66], ["Mg", 0.1171, 0.6536, 0.416], ["Ho", 0.1769, 0.6806, 0.7642], ["Ho", 0.9334, 0.785, 0.3477], ["Mg", 0.4845, 0.8123, 0.335], ["O", 0.7462, 0.3179, 0.4747], ["Ho", 0.1621, 0.2344, 0.5388], ["O", 0.3386, 0.4279, 0.5148], ["O", 0.518, 0.9968, 0.8263], ["O", 0.2942, 0.2144, 0.5923], ["Ho", 0.3714, 0.0886, 0.6304], ["Mg", 0.8791, 0.3907, 0.8173], ["O", 0.1152, 0.2922, 0.7324], ["O", 0.2452, 0.0762, 0.9018], ["O", 0.991, 0.2665, 0.5157], ["O", 0.647, 0.714, 0.7083], ["O", 0.3264, 0.1763, 0.7026], ["H", 0.8859, 0.6679, 0.2456], ["H", 0.1737, 0.938, 0.2777], ["H", 0.4439, 0.3825, 0.1921], ["H", 0.9308, 0.9473, 0.2565], ["H", 0.2896, 0.1559, 0.9223], ["H", 0.5363, 0.655, 0.9025], ["H", 0.967, 0.8333, 0.8968], ["H", 0.6953, 0.318, 0.8786]]}, "definitions": "The barrier for holes is the channel's valence edge less the insulator's, and that for electrons is the insulator's conduction edge less the channel's. By our own rule, the glass's valence edge passes over one filled level for every 20 anions, which in oxides usually puts it 0.2 to 0.7 eV under the highest, and with nitrogen can put it further. Its conduction edge passes over up to as many empty levels that are spread over fewer than ten atoms.", "run_times": ["r²SCAN and HSE06 on the channel in our DFT code, 2 runs (3 to 12 atoms): 10 to 58 s each on 16 vCPUs (AMD EPYC).", "melt, quench and vibrations of the glass with PET-MAD, 6 runs (108 atoms): 974 to 2,386 s each on 4 vCPUs (AMD EPYC, Intel Xeon).", "r²SCAN relaxation of the glass in our DFT code, 6 runs (108 atoms): 104 to 237 s each on 16 vCPUs (AMD EPYC).", "levels of the glass in our DFT code, once with HSE06 and twice with dielectric-dependent PBE0, 6 runs (108 atoms): 249 to 486 s each on 16 vCPUs (AMD EPYC, Intel Xeon).", "melt and quench of the film with PET-MAD, 16 runs (147 atoms): 894 to 2,949 s each on 4 vCPUs (AMD EPYC, Intel Xeon).", "relaxation of the sheet on the film with PET-MAD and D3, 16 runs (183 atoms): 288 to 731 s each on 4 vCPUs (AMD EPYC, Intel Xeon).", "r²SCAN+rVV10 relaxation of the stack in our DFT code, 16 runs (183 atoms): 102 to 398 s each on 16 vCPUs (AMD EPYC, Intel Xeon)."]}